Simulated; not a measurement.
{"film": "amorphous ZnSnO₃", "guest": "Pt", "method": "Plane-wave PAW DFT in our DFT code, at Γ, in fixed periodic cells with one added atom of the guest. Many starts were proposed by a learned potential, and r²SCAN found every structure here, with a cutoff of 330 eV, coarse grids and a held total spin. Energies are single points at those structures, with a free spin and the program's search for lower electronic states, in r²SCAN, r²SCAN+rVV10 and PBEsol at 570 eV, and in HSE06 and DD-PBE0 at 510 eV. (The cutoffs are smooth, and the program's warnings quote their upper ends, 10% higher.) Another method may prefer another site, spin or path than r²SCAN's. DD-PBE0 is PBE0 with 1/ε∞ of exact exchange, here 0.24. A full shell with a wide gap was tested for a magnetic state only in r²SCAN. There is no spin–orbit coupling, and no thermal or zero-point term. A cell's highest filled and lowest empty Kohn–Sham levels are given where they lie at the guest, shifted for its images, which can put them outside the gap.", "cells": "The film is modelled by 6 periodic cells, with no surface, which were chosen from 8 for a low energy and a wide gap. First the learned potential PET-MAD-S 1.6 quenched them from the melt at a median rate of about 60 K/ps, with springs to keep hot anions from pairing. r²SCAN, in an earlier build of our DFT code, then aged each by keeping whichever of over 100 local disturbances lowered it, and r²SCAN+rVV10 relaxed it to zero stress. This record uses 2 of them.", "check_against_measurements": "We found no measured energy of solution or charge level to check these against. Ten ions' bonds in silica, two silicate glasses and As₂Se₃ were a mean of 3.7% from those in X-ray absorption, and mostly too long, which missed our mark of 3%. The measured ions have compensating charges nearby, which these lack, and six are in a glass of another composition.", "known_errors": "Cells scatter by a median 0.14 eV, and in 10 trials another seed's first search moved the stablest energy by a mean of 0.15 eV (each about 6% of a typical one), and at worst by 0.65 eV. In cells four times as large, 9 energies at charge +1 moved by a mean of 0.02 eV (about 1%), 16 at +2 by 0.10 eV (2%), and 10 at higher charges by 0.25 eV (5%), and at worst by 0.53 eV. About a tenth of charged sites have a potential that is centred away from the guest, and can be further off. VASP's r²SCAN, at the same structures, differed from 21 energies of solution by a mean of 0.04 eV (1.5%). A search twice as hard found a site over 0.1 eV lower for 16 of 81 charges, and ended that much higher for 3. Real films have rarer and deeper sites, and other defects, than a few small cells do, and their density may differ.", "film_alone": {"atoms_in_a_cell": {"O": 63, "Sn": 21, "Zn": 21}, "density_g_per_cm3": 6.42, "r²SCAN_permittivity_at_Γ_as_a_median_of_three_cells": {"static": 15.03, "optical": 4.12}, "gap_at_Γ_eV": {"r²SCAN": 1.27, "r²SCAN+rVV10": 1.23, "PBEsol": 0.72, "HSE06": 2.41, "DD-PBE0": 3.04}}, "definitions": "An energy of solution is that of moving one atom from its own crystal (fcc Pt, relaxed in each semilocal method on a dense mesh), or from the vacuum, to the lowest site found in a cell. Any electrons go to or from the middle of that method's gap. A real contact sets another Fermi level, and each eV higher adds the charge × 1 eV, so a negative energy needn't mean that the metal dissolves. A charge is the whole cell's, and needn't be the guest's oxidation state. Its images are corrected by Kumagai and Oba's scheme. Charges from −1 to +4 were tried. A learned potential relaxed over 100 starts in a cell, in its voids and its bonds, and at each charge r²SCAN relaxed the lowest few and some others. In cell 1 r²SCAN also started from low sites found there for Cu. In cell 2 r²SCAN also started from low sites found there for Cu. The guest replaces no atom, so a slow reaction with the film could end lower. A charge has values only if r²SCAN leaves no loose electron, hole or spin in the film in at least half of the cells, though the film's own bonds may take up or give a pair of electrons. A level under 0 or over the gap lies in a band. Two of the film's atoms count as bonded up to 0.33 Å over their covalent radii's sum, unless both are Si, Ge, B or P and they share two or more N, O or C neighbours. A bond is listed as broken or made only if their distance also changes by over 0.5 Å, and a metal's contacts with metals, Si or Ge aren't listed.", "references'_moments_μB": {"the_free_atom": 2.0}, "methods_agree_on": {"the_stablest_charge": true, "the_sign_from_its_crystal": true, "the_sign_from_the_free_atom": true}, "charges_with_no_value": {"−1": "In r²SCAN an electron lies in the film, away from the guest, in most or all of the cells.", "+1": "In r²SCAN an electron lies in the film, away from the guest, in most or all of the cells.", "+3": "In r²SCAN an electron lies in the film, away from the guest, in most or all of the cells."}, "doubts": ["Some of these results are doubtful; see the notes after them."], "notes_on_the_results": {"doubts": ["At charge 0 in cell 2, in r²SCAN, r²SCAN+rVV10, HSE06 and DD-PBE0, an electron lies in the film, away from the guest.", "At charge 0 in cell 2, the program questions the state or energy in HSE06 and DD-PBE0 (gap_may_close).", "At charge 0, the cells' sites rank quite differently in PBEsol than in r²SCAN, so the mean there is probably too high, and its levels unsure."]}, "run_times": ["the guest's starting places, by geometry alone, 2 runs: 8 to 10 s each on 4 vCPUs (AMD EPYC 9755).", "relaxations with a learned potential, and not DFT, 24 runs (106 atoms): 6 to 25 s each on one shared H100.", "relaxations at each charge, in r²SCAN at the searches' cutoff, in our DFT code, 2 runs (106 atoms): 230 to 235 s each on one H100.", "relaxations at each charge, in r²SCAN at the searches' cutoff, in our DFT code, 7 runs (106 atoms): 161 to 436 s each on 4 vCPUs (AMD EPYC 9755).", "single points in r²SCAN, then r²SCAN+rVV10, then PBEsol, with the search for lower states, in our DFT code, 8 runs (105 to 106 atoms): 123 to 253 s each on 8 vCPUs (AMD EPYC, AMD EPYC 9755).", "single points in HSE06, then DD-PBE0, with the search for lower states, in our DFT code, 2 runs (105 atoms): 32 to 37 s each on one H200.", "relaxations of the film with the guest taken out, in r²SCAN at the searches' cutoff, in our DFT code, 3 runs (105 atoms): 405 to 977 s each on 4 vCPUs (AMD EPYC 9755).", "single points in r²SCAN, with the search for lower states, in our DFT code, 2 runs (105 atoms): 45 to 113 s each on 8 vCPUs (AMD EPYC 9755).", "single points in HSE06, then DD-PBE0, with the search for lower states, in our DFT code, 6 runs (106 atoms): 30 to 42 s each on one H100.", "the free atom in r²SCAN, in our DFT code (1 atoms): 597 s on 8 vCPUs (Intel Xeon).", "the free atom in r²SCAN+rVV10, in our DFT code (1 atoms): 1,055 s on 8 vCPUs (Intel Xeon).", "the free atom in PBEsol, in our DFT code (1 atoms): 42 s on 8 vCPUs (AMD EPYC).", "the free atom in HSE06, in our DFT code (1 atoms): 280 s on 8 vCPUs (Intel Xeon).", "the free atom in DD-PBE0, in our DFT code (1 atoms): 108 s on 8 vCPUs (AMD EPYC).", "the guest's own crystal, relaxed in r²SCAN, in our DFT code (1 atoms): 18 s on 8 vCPUs (Intel Xeon).", "the guest's own crystal, relaxed in r²SCAN+rVV10, in our DFT code (1 atoms): 19 s on 8 vCPUs (Intel Xeon).", "the guest's own crystal, relaxed in PBEsol, in our DFT code (1 atoms): 13 s on 8 vCPUs (Intel Xeon)."]}